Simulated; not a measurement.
{"formula": "Pb5GeBr12", "space_group": "C2/m", "property": "Bader charges", "method": {"name": "r²SCAN+rVV10, with Bader's analysis of the density", "program": "our DFT code", "known_error": "In our tests on over 100 crystals, our DFT code's and VASP's mean charges of an element differed by 0.01 e in the median, and by about 0.3 e at most, in perchlorates, where our DFT code's match a calculation with all the electrons."}, "notes": ["A Bader charge is not an oxidation state: in a salt it's usually smaller, and in an alloy it also counts how the atoms share the space.", "Our own script averages the atoms' charges, and gives any maximum of the density on a bond between two like atoms of a non-metal or metalloid to those atoms.", "The values leave out spin–orbit coupling.", "The remaining notes are on the crystal's structure and ground state.", "Without spin–orbit coupling, the gap in r²SCAN+rVV10 of a halide of Tl or Pb is typically about 10% too narrow.", "With spin–orbit coupling a gap in r²SCAN+rVV10 is usually too narrow, so it needn't be nearer the real one than the gap without."], "structure": {"cell": {"a": 7.506, "b": 12.998, "c": 12.816, "beta": 101.27}, "sites": [["Pb", "2a", 0, 0, 0], ["Pb", "4g", 0, 0.3326, 0], ["Pb", "4h", 0, 0.1667, 0.5], ["Ge", "2d", 0, 0.5, 0.5], ["Br", "4i", 0.2311, 0, 0.6279], ["Br", "4i", 0.3791, 0, 0.1339], ["Br", "8j", 0.1985, 0.3442, 0.628], ["Br", "8j", 0.1214, 0.1661, 0.8625]], "relaxed_in": "r²SCAN+rVV10", "starting_structure": "a calculated one from the Alexandria database"}, "values": {"mean_charges_e": {"Pb": 1.19, "Ge": 1.01, "Br": -0.58}, "mean_basin_volumes_Å3": {"Pb": 25.3, "Ge": 18.1, "Br": 38.6}}, "ground_state": {"method": "r²SCAN+rVV10", "program": "our DFT code", "energy_above_hull_meV_per_atom": 41, "magnetic_order": "none"}, "run_times": {"this_property": ["Our DFT code, r²SCAN+rVV10 single point with Bader charges (18 atoms, 63 k-points): 18 s on 16 vCPUs (Intel Xeon)."]}}